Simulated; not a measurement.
{"formula": "Cs2CdZn3F12", "space_group": "R-3m", "property": "Bader charges", "method": {"name": "r²SCAN, with Bader's analysis of the density", "program": "our DFT code", "known_error": "In our tests on over 100 crystals, our DFT code's and VASP's mean charges of an element differed by 0.01 e in the median, and by about 0.3 e at most, in perchlorates, where our DFT code's match a calculation with all the electrons."}, "notes": ["A Bader charge is not an oxidation state: in a salt it's usually smaller, and in an alloy it also counts how the atoms share the space.", "Our own script averages the atoms' charges, and gives any maximum of the density on a bond between two like atoms of a non-metal or metalloid to those atoms.", "Electrons between the atoms, as in an electride, count as an atom's unless the density has a maximum there.", "The remaining notes are on the crystal's structure and ground state.", "Without a U, r²SCAN can turn an insulating oxide or halide with moments into a metal.", "r²SCAN can give a metal moments that are too large, or that the real one lacks, and can choose the wrong order."], "values": {"mean_charges_e": {"Cs": 0.95, "Cd": 1.56, "Zn": 1.68, "F": -0.71}, "mean_basin_volumes_Å3": {"Cs": 38.0, "Cd": 13.8, "Zn": 7.5, "F": 14.7}}, "structure": {"cell": {"a": 7.411, "c": 18.218}, "sites": [["Cs", "6c", 0, 0, 0.3842], ["Cd", "3a", 0, 0, 0], ["Zn", "9d", 0.5, 0, 0.5], ["F", "18h", 0.1287, 0.8713, 0.1778], ["F", "18h", 0.147, 0.853, 0.9386]], "relaxed_in": "r²SCAN", "starting_structure": "a calculated one from the Alexandria database"}, "ground_state": {"method": "r²SCAN", "program": "our DFT code", "energy_above_hull_meV_per_atom": 10, "magnetic_order": "ferromagnetic"}, "notes_on_the_results": {"notes": ["The remaining notes are on the crystal's structure and ground state.", "The ground state's Fermi level lies about 0.6 eV below a gap of about 5.0 eV, with 2 holes between them for every 18 atoms."]}, "run_times": {"this_property": ["Our DFT code, r²SCAN single point with Bader charges (18 atoms, 400 k-points, spin-polarised): 80 s on 16 vCPUs (Intel Xeon)."]}}